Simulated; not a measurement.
{"formula": "Rb6HCl5", "space_group": "C2/m", "property": "refractive index and optical absorption", "method": {"name": "r²SCAN+rVV10 by independent particles, moved to HSE06's gap, without excitons, local fields, phonons or spin–orbit coupling", "program": "dft", "known_error": "In our tests on 54 crystals with direct gaps over 1.2 eV, it missed the refractive index measured below the gap by 3% on average, while Abbe numbers were about a quarter too high, and absorption near the edge was often only half the measured."}, "notes": ["The onsets rest on HSE06's gap, which is too narrow in such halides, and leave out excitons, which lower a real edge and so take back part of that error. In our tests on five, that gap lay from 1.5 eV under the measured edge of absorption to 0.3 above it.", "The remaining notes are on the crystal's structure and ground state.", "The gap in r²SCAN+rVV10 is typically 20 to 30% too narrow, by our tests."], "structure": {"cell": {"a": 7.934, "b": 13.735, "c": 7.928, "beta": 109.52}, "sites": [["Rb", "4i", 0.2392, 0, 0.7563], ["Rb", "8j", 0.2414, 0.1606, 0.2429], ["H", "2a", 0, 0, 0], ["Cl", "2d", 0, 0.5, 0.5], ["Cl", "4g", 0, 0.334, 0], ["Cl", "4h", 0, 0.1704, 0.5]], "relaxed_in": "r²SCAN+rVV10", "starting_structure": "a calculated one from the Alexandria database"}, "values": {"refractive_index_at_long_wavelengths": 1.56, "electronic_permittivity": 2.42, "refractive_index_at_589_nm": 1.58, "birefringence_at_long_wavelengths": 0.0, "birefringence_at_589_nm": 0.0, "abbe_number": 38, "onset_of_direct_absorption_at_1_per_μm_eV": 4.89, "onset_above_band_gap_eV": 0.15, "onset_of_direct_absorption_at_10_per_μm_eV": 5.21, "direct_absorption_at_589_nm_per_μm": 0, "efficiency_of_an_ideal_solar_cell_0.5_μm_thick_by_direct_absorption_percent": 0.0}, "ground_state": {"method": "r²SCAN+rVV10", "program": "dft", "energy_above_hull_meV_per_atom": 11, "magnetic_order": "none"}, "notes_on_the_results": {"notes": ["Every transition is moved up by 0.66 eV, which makes the least direct gap 4.85 eV, as in HSE06. The band gap in HSE06 is 4.74 eV, and without phonons nothing is absorbed between the two.", "The transition across r²SCAN+rVV10's least direct gap, at Γ, is forbidden or nearly so: its Kane energy 2|p|²/m is under 0.01 eV. The first transition at that point whose mean Kane energy is 1 eV or more lies 1.89 eV higher.", "Up to 12 eV, the mean ε₂, smoothed by 0.1 eV, has peaks of 0.73 at 5.3 eV, 1.1 at 6.0 eV, 2.6 at 9.0 eV and 3.1 at 11.4 eV."]}, "run_times": {"this_property": ["HSE06 single point with band energies (12 atoms, 18 k-points, bands at 6 k-points): 22 s on 16 vCPUs (Intel Xeon).", "r²SCAN+rVV10 single point with independent-particle optics (12 atoms, 36 k-points, 115 bands, k·p interpolation between the k-points): 70 s on 4 vCPUs (Intel Xeon).", "r²SCAN+rVV10 single point with independent-particle optics (12 atoms, 36 k-points, 1 k-point for the optics, 33 empty bands): 37 s on 4 vCPUs (Intel Xeon).", "Together these used 13 vCPU-minutes."]}}